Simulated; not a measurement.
{"material": "amorphous Tb₀.₇P₀.₃O₁.₁N₀.₄₇ on GaN", "family": "amorphous insulators on GaN and silicon carbide", "design": {"channel": "GaN", "host": "Tb", "guest": "P", "share": 0.3, "nitrogen": 0.3}, "what": "one periodic stack of amorphous Tb₀.₇P₀.₃O₁.₁N₀.₄₇ and GaN(0001), with two interfaces", "formula": "Ga120Tb30H18N143O52P13", "method": "Quenched from the melt with the learned potential PET-MAD, and partly relaxed in r²SCAN (our DFT code) with the channel's inner planes held. The barriers use this stack's line-up, HSE06 edges for the channel, and dielectric-dependent PBE0 edges for the vibrating glass. The channel is two mirrored halves, whose backs are capped with hydrogen and face each other across a gap.", "check_against_measurements": {"summary": "Barriers for holes were compared with 18 photoemission values from three groups, mostly of simple oxides on GaN. A change of insulator within one group's values was 0.63 eV off, against 1.03 eV for predicting no change, but among the metal oxides alone it was hardly better than predicting no change. Barriers for electrons failed the same check (1.6 eV off, no better than no change), and oxynitrides, the interface's own dipole and the other properties are unchecked.", "properties": {"barrier for holes": {"bar": "missed, with an error in a change of 0.63 eV, where 0.5 was allowed and predicting no change gives 1.03", "least_change_taken_as_resolved": "0.65 eV"}}, "failed": {"barrier for electrons": "an error in a change of 1.63 eV, against a bar of 0.50 and 1.60 for predicting no change"}}, "known_limit": "Against 12 measured cases on GaN and SiC, ten of this method's conduction edges were within about 0.8 eV, as often high as low. MgO's was about 3 eV too low, and that of an oxide of Al and Ti 1.5 eV too high. So a change in the barrier for electrons between insulators was no better than predicting none. Where our DFT code holds a lanthanide's 4f shell in the core, it uses pslibrary's PAW files with an added f projector. That projector was set by agreement with VASP, so a repeat in VASP isn't wholly independent.", "caveats": ["The learned potential treated Tb as Y. DFT has Tb with its 4f shell in the core, so the edges leave out any 4f levels.", "By our own rule, a cell is partly crystallised if its cations' strongest Bragg peak is over half a perfect crystal's. Glassy ones have 0.15 to 0.4 of it, and some lie between.", "The hybrid's gaps of these glasses can miss those of real films by about 2 eV either way. Silica's is 9.9 eV against a measured 8.9 (Afanas'ev and Stesmans, 2000), and MgO's barriers on GaN are 2.3 eV for holes and 0.1 for electrons, against a measured 1.2 and 2.8 (Supardan and colleagues, 2019)."], "quench_ps": 13.8, "partly_crystallised": false, "strongest_bragg_peak_of_the_cations": 0.472, "barriers_ev": {"electrons": 2.113, "holes": -0.49}, "r2scan_gap_at_one_k_point_ev": 1.396, "largest_force_left_ev_angstrom": 0.082, "structure_from_learned_potential": {"lattice_angstrom": [[9.567, 5.524, 0.0], [-9.567, 5.524, 0.0], [0.0, 0.0, 46.072]], "sites_fractional": [["Ga", 0.9951, 0.5, 0.607], ["Ga", 0.169, 0.8317, 0.6048], ["Ga", 0.9977, 0.9928, 0.609], ["Ga", 0.1839, 0.3299, 0.6117], ["Ga", 0.3295, 0.6646, 0.6083], ["Ga", 0.332, 0.1556, 0.6151], ["Ga", 0.5022, 0.5008, 0.6005], ["Ga", 0.6667, 0.838, 0.6082], ["Ga", 0.5094, 0.0063, 0.6108], ["Ga", 0.6715, 0.3384, 0.6092], ["Ga", 0.837, 0.6691, 0.6068], ["Ga", 0.8576, 0.173, 0.6152], ["N", 0.1647, 0.6634, 0.5936], ["N", 0.3395, 0.0012, 0.5957], ["N", 0.1706, 0.1591, 0.5968], ["N", 0.3363, 0.5013, 0.5939], ["N", 0.4977, 0.8342, 0.5952], ["N", 0.4975, 0.3282, 0.5972], ["N", 0.6697, 0.6697, 0.5948], ["N", 0.8365, 0.0024, 0.5956], ["N", 0.682, 0.1746, 0.5979], ["N", 0.8301, 0.5009, 0.593], ["N", 0.0011, 0.8321, 0.5928], ["N", 0.0153, 0.3385, 0.5968], ["Ga", 0.1662, 0.6658, 0.5516], ["Ga", 0.3353, 0.0015, 0.5531], ["Ga", 0.1677, 0.1656, 0.5538], ["Ga", 0.3308, 0.4997, 0.5515], ["Ga", 0.4992, 0.834, 0.5528], ["Ga", 0.499, 0.3294, 0.5525], ["Ga", 0.6689, 0.6692, 0.5514], ["Ga", 0.8346, 0.002, 0.5532], ["Ga", 0.6702, 0.1675, 0.5542], ["Ga", 0.833, 0.4999, 0.5514], ["Ga", 0.0002, 0.834, 0.5513], ["Ga", 0.0016, 0.3327, 0.5539], ["N", 0.0, 0.5, 0.5387], ["N", 0.1667, 0.8333, 0.5387], ["N", 0.0, 0.0, 0.5387], ["N", 0.1667, 0.3333, 0.5387], ["N", 0.3333, 0.6667, 0.5387], ["N", 0.3333, 0.1667, 0.5387], ["N", 0.5, 0.5, 0.5387], ["N", 0.6667, 0.8333, 0.5387], ["N", 0.5, 0.0, 0.5387], ["N", 0.6667, 0.3333, 0.5387], ["N", 0.8333, 0.6667, 0.5387], ["N", 0.8333, 0.1667, 0.5387], ["Ga", 0.0, 0.5, 0.4963], ["Ga", 0.1667, 0.8333, 0.4963], ["Ga", 0.0, 0.0, 0.4963], ["Ga", 0.1667, 0.3333, 0.4963], ["Ga", 0.3333, 0.6667, 0.4963], ["Ga", 0.3333, 0.1667, 0.4963], ["Ga", 0.5, 0.5, 0.4963], ["Ga", 0.6667, 0.8333, 0.4963], ["Ga", 0.5, 0.0, 0.4963], ["Ga", 0.6667, 0.3333, 0.4963], ["Ga", 0.8333, 0.6667, 0.4963], ["Ga", 0.8333, 0.1667, 0.4963], ["N", 0.1667, 0.6667, 0.4824], ["N", 0.3333, 1.0, 0.4824], ["N", 0.1667, 0.1667, 0.4824], ["N", 0.3333, 0.5, 0.4824], ["N", 0.5, 0.8333, 0.4824], ["N", 0.5, 0.3333, 0.4824], ["N", 0.6667, 0.6667, 0.4824], ["N", 0.8333, 1.0, 0.4824], ["N", 0.6667, 0.1667, 0.4824], ["N", 0.8333, 0.5, 0.4824], ["N", 0.0, 0.8333, 0.4824], ["N", 1.0, 0.3333, 0.4824], ["Ga", 0.1667, 0.6667, 0.4399], ["Ga", 0.3333, 1.0, 0.4399], ["Ga", 0.1667, 0.1667, 0.4399], ["Ga", 0.3333, 0.5, 0.4399], ["Ga", 0.5, 0.8333, 0.4399], ["Ga", 0.5, 0.3333, 0.4399], ["Ga", 0.6667, 0.6667, 0.4399], ["Ga", 0.8333, 1.0, 0.4399], ["Ga", 0.6667, 0.1667, 0.4399], ["Ga", 0.8333, 0.5, 0.4399], ["Ga", 0.0, 0.8333, 0.4399], ["Ga", 1.0, 0.3333, 0.4399], ["N", 0.0, 0.5, 0.426], ["N", 0.1667, 0.8333, 0.426], ["N", 0.0, 0.0, 0.426], ["N", 0.1667, 0.3333, 0.426], ["N", 0.3333, 0.6667, 0.426], ["N", 0.3333, 0.1667, 0.426], ["N", 0.5, 0.5, 0.426], ["N", 0.6667, 0.8333, 0.426], ["N", 0.5, 0.0, 0.426], ["N", 0.6667, 0.3333, 0.426], ["N", 0.8333, 0.6667, 0.426], ["N", 0.8333, 0.1667, 0.426], ["Ga", 0.0, 0.5, 0.3835], ["Ga", 0.1667, 0.8333, 0.3835], ["Ga", 0.0, 0.0, 0.3835], ["Ga", 0.1667, 0.3333, 0.3835], ["Ga", 0.3333, 0.6667, 0.3835], ["Ga", 0.3333, 0.1667, 0.3835], ["Ga", 0.5, 0.5, 0.3835], ["Ga", 0.6667, 0.8333, 0.3835], ["Ga", 0.5, 0.0, 0.3835], ["Ga", 0.6667, 0.3333, 0.3835], ["Ga", 0.8333, 0.6667, 0.3835], ["Ga", 0.8333, 0.1667, 0.3835], ["N", 0.1667, 0.6667, 0.3696], ["N", 0.3333, 1.0, 0.3696], ["N", 0.1667, 0.1667, 0.3696], ["N", 0.3333, 0.5, 0.3696], ["N", 0.5, 0.8333, 0.3696], ["N", 0.5, 0.3333, 0.3696], ["N", 0.6667, 0.6667, 0.3696], ["N", 0.8333, 1.0, 0.3696], ["N", 0.6667, 0.1667, 0.3696], ["N", 0.8333, 0.5, 0.3696], ["N", 0.0, 0.8333, 0.3696], ["N", 1.0, 0.3333, 0.3696], ["H", 0.3333, 1.0, 0.3475], ["H", 0.1667, 0.1667, 0.3475], ["H", 0.3333, 0.5, 0.3475], ["H", 0.5, 0.8333, 0.3475], ["H", 0.6667, 0.6667, 0.3475], ["H", 0.6667, 0.1667, 0.3475], ["H", 0.8333, 0.5, 0.3475], ["H", 0.0, 0.8333, 0.3475], ["H", 1.0, 0.3333, 0.3475], ["Ga", 0.9968, 0.506, 0.9986], ["Ga", 0.1658, 0.8329, 0.0072], ["Ga", 0.998, 0.9957, 0.0053], ["Ga", 0.1641, 0.3352, 0.002], ["Ga", 0.3333, 0.6671, 0.9957], ["Ga", 0.3264, 0.1711, 0.001], ["Ga", 0.5038, 0.4993, 0.9976], ["Ga", 0.659, 0.8347, 0.997], ["Ga", 0.4974, 0.0066, 0.9979], ["Ga", 0.6752, 0.3413, 0.0013], ["Ga", 0.8334, 0.6788, 0.9983], ["Ga", 0.832, 0.1697, 0.0071], ["N", 0.1689, 0.667, 0.0134], ["N", 0.3299, 0.0049, 0.0137], ["N", 0.1602, 0.1663, 0.0152], ["N", 0.3346, 0.5016, 0.0122], ["N", 0.4948, 0.837, 0.0122], ["N", 0.4993, 0.3304, 0.0138], ["N", 0.6627, 0.6719, 0.0131], ["N", 0.832, 0.0001, 0.0129], ["N", 0.6647, 0.1669, 0.0147], ["N", 0.8365, 0.5122, 0.0145], ["N", 0.0026, 0.8359, 0.0169], ["N", 0.998, 0.3389, 0.0141], ["Ga", 0.1678, 0.6649, 0.0566], ["Ga", 0.3347, 0.002, 0.057], ["Ga", 0.1671, 0.1673, 0.0577], ["Ga", 0.3357, 0.5021, 0.0554], ["Ga", 0.4989, 0.8332, 0.055], ["Ga", 0.5005, 0.3342, 0.0562], ["Ga", 0.6658, 0.6669, 0.0554], ["Ga", 0.8315, 0.9978, 0.0575], ["Ga", 0.6643, 0.1665, 0.0573], ["Ga", 0.8343, 0.5023, 0.0563], ["Ga", 0.9988, 0.8319, 0.0588], ["Ga", 0.0012, 0.3359, 0.0573], ["N", 0.0, 0.5, 0.0703], ["N", 0.1667, 0.8333, 0.0703], ["N", 0.0, 0.0, 0.0703], ["N", 0.1667, 0.3333, 0.0703], ["N", 0.3333, 0.6667, 0.0703], ["N", 0.3333, 0.1667, 0.0703], ["N", 0.5, 0.5, 0.0703], ["N", 0.6667, 0.8333, 0.0703], ["N", 0.5, 0.0, 0.0703], ["N", 0.6667, 0.3333, 0.0703], ["N", 0.8333, 0.6667, 0.0703], ["N", 0.8333, 0.1667, 0.0703], ["Ga", 0.0, 0.5, 0.1127], ["Ga", 0.1667, 0.8333, 0.1127], ["Ga", 0.0, 0.0, 0.1127], ["Ga", 0.1667, 0.3333, 0.1127], ["Ga", 0.3333, 0.6667, 0.1127], ["Ga", 0.3333, 0.1667, 0.1127], ["Ga", 0.5, 0.5, 0.1127], ["Ga", 0.6667, 0.8333, 0.1127], ["Ga", 0.5, 0.0, 0.1127], ["Ga", 0.6667, 0.3333, 0.1127], ["Ga", 0.8333, 0.6667, 0.1127], ["Ga", 0.8333, 0.1667, 0.1127], ["N", 0.1667, 0.6667, 0.1266], ["N", 0.3333, 1.0, 0.1266], ["N", 0.1667, 0.1667, 0.1266], ["N", 0.3333, 0.5, 0.1266], ["N", 0.5, 0.8333, 0.1266], ["N", 0.5, 0.3333, 0.1266], ["N", 0.6667, 0.6667, 0.1266], ["N", 0.8333, 1.0, 0.1266], ["N", 0.6667, 0.1667, 0.1266], ["N", 0.8333, 0.5, 0.1266], ["N", 0.0, 0.8333, 0.1266], ["N", 1.0, 0.3333, 0.1266], ["Ga", 0.1667, 0.6667, 0.1691], ["Ga", 0.3333, 1.0, 0.1691], ["Ga", 0.1667, 0.1667, 0.1691], ["Ga", 0.3333, 0.5, 0.1691], ["Ga", 0.5, 0.8333, 0.1691], ["Ga", 0.5, 0.3333, 0.1691], ["Ga", 0.6667, 0.6667, 0.1691], ["Ga", 0.8333, 1.0, 0.1691], ["Ga", 0.6667, 0.1667, 0.1691], ["Ga", 0.8333, 0.5, 0.1691], ["Ga", 0.0, 0.8333, 0.1691], ["Ga", 1.0, 0.3333, 0.1691], ["N", 0.0, 0.5, 0.183], ["N", 0.1667, 0.8333, 0.183], ["N", 0.0, 0.0, 0.183], ["N", 0.1667, 0.3333, 0.183], ["N", 0.3333, 0.6667, 0.183], ["N", 0.3333, 0.1667, 0.183], ["N", 0.5, 0.5, 0.183], ["N", 0.6667, 0.8333, 0.183], ["N", 0.5, 0.0, 0.183], ["N", 0.6667, 0.3333, 0.183], ["N", 0.8333, 0.6667, 0.183], ["N", 0.8333, 0.1667, 0.183], ["Ga", 0.0, 0.5, 0.2255], ["Ga", 0.1667, 0.8333, 0.2255], ["Ga", 0.0, 0.0, 0.2255], ["Ga", 0.1667, 0.3333, 0.2255], ["Ga", 0.3333, 0.6667, 0.2255], ["Ga", 0.3333, 0.1667, 0.2255], ["Ga", 0.5, 0.5, 0.2255], ["Ga", 0.6667, 0.8333, 0.2255], ["Ga", 0.5, 0.0, 0.2255], ["Ga", 0.6667, 0.3333, 0.2255], ["Ga", 0.8333, 0.6667, 0.2255], ["Ga", 0.8333, 0.1667, 0.2255], ["N", 0.1667, 0.6667, 0.2394], ["N", 0.3333, 1.0, 0.2394], ["N", 0.1667, 0.1667, 0.2394], ["N", 0.3333, 0.5, 0.2394], ["N", 0.5, 0.8333, 0.2394], ["N", 0.5, 0.3333, 0.2394], ["N", 0.6667, 0.6667, 0.2394], ["N", 0.8333, 1.0, 0.2394], ["N", 0.6667, 0.1667, 0.2394], ["N", 0.8333, 0.5, 0.2394], ["N", 0.0, 0.8333, 0.2394], ["N", 1.0, 0.3333, 0.2394], ["H", 0.3333, 1.0, 0.2615], ["H", 0.1667, 0.1667, 0.2615], ["H", 0.3333, 0.5, 0.2615], ["H", 0.5, 0.8333, 0.2615], ["H", 0.6667, 0.6667, 0.2615], ["H", 0.6667, 0.1667, 0.2615], ["H", 0.8333, 0.5, 0.2615], ["H", 0.0, 0.8333, 0.2615], ["H", 1.0, 0.3333, 0.2615], ["Tb", 0.5205, 0.2597, 0.9401], ["Tb", 0.8138, 0.4508, 0.7396], ["O", 0.3334, 0.6666, 0.9555], ["Tb", 0.4422, 0.3919, 0.6755], ["N", 0.9473, 0.4844, 0.6472], ["N", 0.8059, 0.9889, 0.8853], ["N", 0.185, 0.4494, 0.7599], ["N", 0.5399, 0.7595, 0.8968], ["Tb", 0.111, 0.4429, 0.6644], ["Tb", 0.3801, 0.2734, 0.8576], ["O", 0.323, 0.4371, 0.714], ["O", 0.7086, 0.0632, 0.7743], ["O", 0.6636, 0.8778, 0.9581], ["N", 0.8602, 0.6747, 0.65], ["O", 0.6628, 0.7847, 0.8477], ["O", 0.0251, 0.8214, 0.6921], ["P", 0.1954, 0.2308, 0.941], ["O", 0.0727, 0.2823, 0.7143], ["O", 0.8934, 0.97, 0.7235], ["O", 0.4215, 0.089, 0.8565], ["P", 0.0148, 0.9944, 0.7926], ["O", 0.7835, 0.3693, 0.8373], ["N", 0.0433, 0.5651, 0.8205], ["Tb", 0.756, 0.5653, 0.8689], ["Tb", 0.8472, 0.5537, 0.9375], ["O", 0.5635, 0.6154, 0.6852], ["O", 0.9268, 0.0012, 0.819], ["O", 0.9553, 0.744, 0.8471], ["O", 0.9574, 0.2975, 0.8368], ["N", 0.2236, 0.5595, 0.8832], ["Tb", 0.2868, 0.0386, 0.7715], ["N", 0.2835, 0.8572, 0.7531], ["Tb", 0.412, 0.6291, 0.8546], ["O", 0.3262, 0.9084, 0.6864], ["Tb", 0.1623, 0.7514, 0.7155], ["P", 0.0139, 0.8198, 0.6587], ["O", 0.4168, 0.0083, 0.8034], ["N", 0.2667, 0.341, 0.9159], ["O", 0.343, 0.807, 0.8405], ["N", 0.5237, 0.1463, 0.6991], ["O", 0.4616, 0.8072, 0.7973], ["P", 0.187, 0.4287, 0.7261], ["N", 0.4775, 0.3138, 0.8093], ["O", 0.314, 0.8937, 0.8965], ["O", 0.693, 0.5743, 0.8208], ["O", 0.9543, 0.2972, 0.9004], ["Tb", 0.1299, 0.6869, 0.867], ["N", 0.7749, 0.7483, 0.8957], ["P", 0.9244, 0.4012, 0.8191], ["O", 0.152, 0.5328, 0.709], ["Tb", 0.9143, 0.6729, 0.8011], ["O", 0.0683, 0.0842, 0.9357], ["O", 0.6814, 0.4096, 0.6498], ["O", 0.2939, 0.6374, 0.6477], ["O", 0.3747, 0.1476, 0.9035], ["Tb", 0.6961, 0.8937, 0.8035], ["O", 0.1552, 0.1446, 0.8616], ["O", 0.0093, 0.6317, 0.7564], ["Tb", 0.1272, 0.4711, 0.9274], ["Tb", 0.5066, 0.5423, 0.9166], ["Tb", 0.1196, 0.3253, 0.8695], ["O", 0.5272, 0.4739, 0.9597], ["O", 0.5301, 0.1766, 0.7539], ["Tb", 0.1996, 0.6529, 0.7795], ["Tb", 0.287, 0.3562, 0.7908], ["O", 0.4198, 0.7325, 0.7218], ["O", 0.101, 0.9249, 0.8033], ["N", 0.8872, 0.859, 0.7751], ["N", 0.9846, 0.943, 0.6499], ["N", 0.3531, 0.1446, 0.6574], ["O", 0.95, 0.5911, 0.8961], ["O", 0.6498, 0.8332, 0.6472], ["O", 0.5589, 0.3773, 0.7205], ["O", 0.2999, 0.2009, 0.9607], ["Tb", 0.9743, 0.9426, 0.862], ["O", 0.704, 0.4649, 0.778], ["P", 0.5857, 0.4701, 0.7972], ["Tb", 0.7362, 0.1546, 0.6824], ["O", 0.6673, 0.8299, 0.7537], ["P", 0.422, 0.0566, 0.6712], ["P", 0.4616, 0.9171, 0.8209], ["O", 0.2828, 0.4162, 0.8341], ["Tb", 0.6383, 0.2107, 0.8005], ["N", 0.5061, 0.5354, 0.7805], ["P", 0.4831, 0.2168, 0.7249], ["Tb", 0.4734, 0.8633, 0.9311], ["Tb", 0.4667, 0.7965, 0.6743], ["P", 0.6911, 0.8235, 0.8816], ["O", 0.6545, 0.9521, 0.7006], ["N", 0.5256, 0.0261, 0.6516], ["N", 0.9229, 0.1898, 0.6551], ["Tb", 0.8496, 0.9006, 0.9346], ["O", 0.1361, 0.8132, 0.6449], ["O", 0.5629, 0.0834, 0.9], ["N", 0.8745, 0.346, 0.7868], ["O", 0.5065, 0.4943, 0.8707], ["O", 0.1344, 0.3041, 0.9625], ["Tb", 0.7695, 0.1667, 0.8732], ["P", 0.8363, 0.5177, 0.6607], ["Tb", 0.9193, 0.2116, 0.7572], ["O", 0.8425, 0.5194, 0.6937], ["O", 0.0114, 0.5209, 0.9594], ["Tb", 0.5302, 0.9402, 0.7417], ["O", 0.7142, 0.3492, 0.963], ["N", 0.8755, 0.7482, 0.9609], ["Tb", 0.5213, 0.6109, 0.7339], ["N", 0.6157, 0.0169, 0.8326], ["O", 0.6484, 0.4376, 0.9105], ["N", 0.1073, 0.1358, 0.7768], ["O", 0.8173, 0.2686, 0.7242], ["O", 0.4817, 0.0354, 0.9596], ["P", 0.4143, 0.0476, 0.8882], ["Tb", 0.7662, 0.8094, 0.681], ["Tb", 0.0809, 0.1449, 0.6759], ["O", 0.7684, 0.7101, 0.7284], ["O", 0.3256, 0.1608, 0.7283], ["N", 0.24, 0.3384, 0.652], ["P", 0.8135, 0.8486, 0.7445]]}, "structure_after_r2scan": {"lattice_angstrom": [[9.567, 5.524, 0.0], [-9.567, 5.524, 0.0], [0.0, 0.0, 46.072]], "sites_fractional": [["Ga", 0.9925, 0.4971, 0.6074], ["Ga", 0.1664, 0.8293, 0.6054], ["Ga", 0.9942, 0.9892, 0.609], ["Ga", 0.1833, 0.3283, 0.6115], ["Ga", 0.326, 0.6616, 0.6087], ["Ga", 0.3265, 0.1517, 0.6146], ["Ga", 0.4993, 0.4988, 0.6018], ["Ga", 0.6632, 0.836, 0.6086], ["Ga", 0.5054, 0.0033, 0.611], ["Ga", 0.6691, 0.3361, 0.609], ["Ga", 0.8348, 0.6665, 0.6072], ["Ga", 0.8578, 0.17, 0.6155], ["N", 0.1618, 0.6615, 0.5937], ["N", 0.3361, 0.998, 0.5954], ["N", 0.1665, 0.1559, 0.5962], ["N", 0.3351, 0.5005, 0.5937], ["N", 0.4945, 0.8318, 0.5953], ["N", 0.4948, 0.326, 0.5971], ["N", 0.6676, 0.6676, 0.5952], ["N", 0.8336, 0.9991, 0.5955], ["N", 0.6791, 0.172, 0.598], ["N", 0.828, 0.4992, 0.5929], ["N", 0.9989, 0.829, 0.5928], ["N", 0.0137, 0.3368, 0.5967], ["Ga", 0.1659, 0.6657, 0.552], ["Ga", 0.3347, 0.0009, 0.5532], ["Ga", 0.1669, 0.165, 0.5538], ["Ga", 0.331, 0.4998, 0.5517], ["Ga", 0.4987, 0.8336, 0.5532], ["Ga", 0.4987, 0.3295, 0.5528], ["Ga", 0.6685, 0.6688, 0.552], ["Ga", 0.8341, 0.0015, 0.5534], ["Ga", 0.67, 0.1672, 0.5545], ["Ga", 0.8329, 0.4999, 0.5516], ["Ga", 0.0, 0.8337, 0.5516], ["Ga", 0.0016, 0.3325, 0.5541], ["N", 0.0, 0.5, 0.5387], ["N", 0.1667, 0.8333, 0.5387], ["N", 0.0, 0.0, 0.5387], ["N", 0.1667, 0.3333, 0.5387], ["N", 0.3333, 0.6667, 0.5387], ["N", 0.3333, 0.1667, 0.5387], ["N", 0.5, 0.5, 0.5387], ["N", 0.6667, 0.8333, 0.5387], ["N", 0.5, 0.0, 0.5387], ["N", 0.6667, 0.3333, 0.5387], ["N", 0.8333, 0.6667, 0.5387], ["N", 0.8333, 0.1667, 0.5387], ["Ga", 0.0, 0.5, 0.4963], ["Ga", 0.1667, 0.8333, 0.4963], ["Ga", 0.0, 0.0, 0.4963], ["Ga", 0.1667, 0.3333, 0.4963], ["Ga", 0.3333, 0.6667, 0.4963], ["Ga", 0.3333, 0.1667, 0.4963], ["Ga", 0.5, 0.5, 0.4963], ["Ga", 0.6667, 0.8333, 0.4963], ["Ga", 0.5, 0.0, 0.4963], ["Ga", 0.6667, 0.3333, 0.4963], ["Ga", 0.8333, 0.6667, 0.4963], ["Ga", 0.8333, 0.1667, 0.4963], ["N", 0.1667, 0.6667, 0.4824], ["N", 0.3333, 1.0, 0.4824], ["N", 0.1667, 0.1667, 0.4824], ["N", 0.3333, 0.5, 0.4824], ["N", 0.5, 0.8333, 0.4824], ["N", 0.5, 0.3333, 0.4824], ["N", 0.6667, 0.6667, 0.4824], ["N", 0.8333, 1.0, 0.4824], ["N", 0.6667, 0.1667, 0.4824], ["N", 0.8333, 0.5, 0.4824], ["N", 0.0, 0.8333, 0.4824], ["N", 1.0, 0.3333, 0.4824], ["Ga", 0.1667, 0.6667, 0.4399], ["Ga", 0.3333, 1.0, 0.4399], ["Ga", 0.1667, 0.1667, 0.4399], ["Ga", 0.3333, 0.5, 0.4399], ["Ga", 0.5, 0.8333, 0.4399], ["Ga", 0.5, 0.3333, 0.4399], ["Ga", 0.6667, 0.6667, 0.4399], ["Ga", 0.8333, 1.0, 0.4399], ["Ga", 0.6667, 0.1667, 0.4399], ["Ga", 0.8333, 0.5, 0.4399], ["Ga", 0.0, 0.8333, 0.4399], ["Ga", 1.0, 0.3333, 0.4399], ["N", 0.0, 0.5, 0.426], ["N", 0.1667, 0.8333, 0.426], ["N", 0.0, 0.0, 0.426], ["N", 0.1667, 0.3333, 0.426], ["N", 0.3333, 0.6667, 0.426], ["N", 0.3333, 0.1667, 0.426], ["N", 0.5, 0.5, 0.426], ["N", 0.6667, 0.8333, 0.426], ["N", 0.5, 0.0, 0.426], ["N", 0.6667, 0.3333, 0.426], ["N", 0.8333, 0.6667, 0.426], ["N", 0.8333, 0.1667, 0.426], ["Ga", 0.0, 0.5, 0.3835], ["Ga", 0.1667, 0.8333, 0.3835], ["Ga", 0.0, 0.0, 0.3835], ["Ga", 0.1667, 0.3333, 0.3835], ["Ga", 0.3333, 0.6667, 0.3835], ["Ga", 0.3333, 0.1667, 0.3835], ["Ga", 0.5, 0.5, 0.3835], ["Ga", 0.6667, 0.8333, 0.3835], ["Ga", 0.5, 0.0, 0.3835], ["Ga", 0.6667, 0.3333, 0.3835], ["Ga", 0.8333, 0.6667, 0.3835], ["Ga", 0.8333, 0.1667, 0.3835], ["N", 0.1667, 0.6667, 0.3696], ["N", 0.3333, 1.0, 0.3696], ["N", 0.1667, 0.1667, 0.3696], ["N", 0.3333, 0.5, 0.3696], ["N", 0.5, 0.8333, 0.3696], ["N", 0.5, 0.3333, 0.3696], ["N", 0.6667, 0.6667, 0.3696], ["N", 0.8333, 1.0, 0.3696], ["N", 0.6667, 0.1667, 0.3696], ["N", 0.8333, 0.5, 0.3696], ["N", 0.0, 0.8333, 0.3696], ["N", 1.0, 0.3333, 0.3696], ["H", 0.3333, 1.0, 0.3475], ["H", 0.1667, 0.1667, 0.3475], ["H", 0.3333, 0.5, 0.3475], ["H", 0.5, 0.8333, 0.3475], ["H", 0.6667, 0.6667, 0.3475], ["H", 0.6667, 0.1667, 0.3475], ["H", 0.8333, 0.5, 0.3475], ["H", 0.0, 0.8333, 0.3475], ["H", 1.0, 0.3333, 0.3475], ["Ga", 0.9962, 0.509, 0.9989], ["Ga", 0.1669, 0.8315, 0.0072], ["Ga", 0.9884, 0.971, 0.9971], ["Ga", 0.1638, 0.3313, 0.0006], ["Ga", 0.3331, 0.6651, 0.9959], ["Ga", 0.3245, 0.1704, 0.0004], ["Ga", 0.5076, 0.501, 0.9973], ["Ga", 0.6611, 0.8376, 0.997], ["Ga", 0.4983, 0.0064, 0.9978], ["Ga", 0.6759, 0.342, 0.0004], ["Ga", 0.8375, 0.6853, 0.0008], ["Ga", 0.8329, 0.1672, 0.0065], ["N", 0.1708, 0.6659, 0.014], ["N", 0.3312, 0.0051, 0.0134], ["N", 0.1522, 0.1569, 0.0129], ["N", 0.3354, 0.499, 0.012], ["N", 0.4949, 0.8365, 0.0123], ["N", 0.4994, 0.3303, 0.0134], ["N", 0.663, 0.6734, 0.0137], ["N", 0.8343, 0.9991, 0.0127], ["N", 0.6667, 0.1683, 0.0144], ["N", 0.8344, 0.5127, 0.0147], ["N", 0.0073, 0.8338, 0.0189], ["N", 0.9988, 0.3394, 0.0131], ["Ga", 0.168, 0.6652, 0.0565], ["Ga", 0.3345, 0.0022, 0.0566], ["Ga", 0.1637, 0.164, 0.0556], ["Ga", 0.3353, 0.5012, 0.0549], ["Ga", 0.499, 0.8331, 0.0548], ["Ga", 0.5002, 0.3338, 0.0557], ["Ga", 0.6653, 0.6673, 0.0556], ["Ga", 0.8334, 0.9974, 0.0561], ["Ga", 0.6648, 0.1666, 0.0568], ["Ga", 0.8338, 0.5025, 0.0563], ["Ga", 0.9997, 0.8334, 0.0591], ["Ga", 0.0013, 0.3357, 0.0566], ["N", 0.0, 0.5, 0.0703], ["N", 0.1667, 0.8333, 0.0703], ["N", 0.0, 0.0, 0.0703], ["N", 0.1667, 0.3333, 0.0703], ["N", 0.3333, 0.6667, 0.0703], ["N", 0.3333, 0.1667, 0.0703], ["N", 0.5, 0.5, 0.0703], ["N", 0.6667, 0.8333, 0.0703], ["N", 0.5, 0.0, 0.0703], ["N", 0.6667, 0.3333, 0.0703], ["N", 0.8333, 0.6667, 0.0703], ["N", 0.8333, 0.1667, 0.0703], ["Ga", 0.0, 0.5, 0.1127], ["Ga", 0.1667, 0.8333, 0.1127], ["Ga", 0.0, 0.0, 0.1127], ["Ga", 0.1667, 0.3333, 0.1127], ["Ga", 0.3333, 0.6667, 0.1127], ["Ga", 0.3333, 0.1667, 0.1127], ["Ga", 0.5, 0.5, 0.1127], ["Ga", 0.6667, 0.8333, 0.1127], ["Ga", 0.5, 0.0, 0.1127], ["Ga", 0.6667, 0.3333, 0.1127], ["Ga", 0.8333, 0.6667, 0.1127], ["Ga", 0.8333, 0.1667, 0.1127], ["N", 0.1667, 0.6667, 0.1266], ["N", 0.3333, 1.0, 0.1266], ["N", 0.1667, 0.1667, 0.1266], ["N", 0.3333, 0.5, 0.1266], ["N", 0.5, 0.8333, 0.1266], ["N", 0.5, 0.3333, 0.1266], ["N", 0.6667, 0.6667, 0.1266], ["N", 0.8333, 1.0, 0.1266], ["N", 0.6667, 0.1667, 0.1266], ["N", 0.8333, 0.5, 0.1266], ["N", 0.0, 0.8333, 0.1266], ["N", 1.0, 0.3333, 0.1266], ["Ga", 0.1667, 0.6667, 0.1691], ["Ga", 0.3333, 1.0, 0.1691], ["Ga", 0.1667, 0.1667, 0.1691], ["Ga", 0.3333, 0.5, 0.1691], ["Ga", 0.5, 0.8333, 0.1691], ["Ga", 0.5, 0.3333, 0.1691], ["Ga", 0.6667, 0.6667, 0.1691], ["Ga", 0.8333, 1.0, 0.1691], ["Ga", 0.6667, 0.1667, 0.1691], ["Ga", 0.8333, 0.5, 0.1691], ["Ga", 0.0, 0.8333, 0.1691], ["Ga", 1.0, 0.3333, 0.1691], ["N", 0.0, 0.5, 0.183], ["N", 0.1667, 0.8333, 0.183], ["N", 0.0, 0.0, 0.183], ["N", 0.1667, 0.3333, 0.183], ["N", 0.3333, 0.6667, 0.183], ["N", 0.3333, 0.1667, 0.183], ["N", 0.5, 0.5, 0.183], ["N", 0.6667, 0.8333, 0.183], ["N", 0.5, 0.0, 0.183], ["N", 0.6667, 0.3333, 0.183], ["N", 0.8333, 0.6667, 0.183], ["N", 0.8333, 0.1667, 0.183], ["Ga", 0.0, 0.5, 0.2255], ["Ga", 0.1667, 0.8333, 0.2255], ["Ga", 0.0, 0.0, 0.2255], ["Ga", 0.1667, 0.3333, 0.2255], ["Ga", 0.3333, 0.6667, 0.2255], ["Ga", 0.3333, 0.1667, 0.2255], ["Ga", 0.5, 0.5, 0.2255], ["Ga", 0.6667, 0.8333, 0.2255], ["Ga", 0.5, 0.0, 0.2255], ["Ga", 0.6667, 0.3333, 0.2255], ["Ga", 0.8333, 0.6667, 0.2255], ["Ga", 0.8333, 0.1667, 0.2255], ["N", 0.1667, 0.6667, 0.2394], ["N", 0.3333, 1.0, 0.2394], ["N", 0.1667, 0.1667, 0.2394], ["N", 0.3333, 0.5, 0.2394], ["N", 0.5, 0.8333, 0.2394], ["N", 0.5, 0.3333, 0.2394], ["N", 0.6667, 0.6667, 0.2394], ["N", 0.8333, 1.0, 0.2394], ["N", 0.6667, 0.1667, 0.2394], ["N", 0.8333, 0.5, 0.2394], ["N", 0.0, 0.8333, 0.2394], ["N", 1.0, 0.3333, 0.2394], ["H", 0.3333, 1.0, 0.2615], ["H", 0.1667, 0.1667, 0.2615], ["H", 0.3333, 0.5, 0.2615], ["H", 0.5, 0.8333, 0.2615], ["H", 0.6667, 0.6667, 0.2615], ["H", 0.6667, 0.1667, 0.2615], ["H", 0.8333, 0.5, 0.2615], ["H", 0.0, 0.8333, 0.2615], ["H", 1.0, 0.3333, 0.2615], ["Tb", 0.5249, 0.2538, 0.9388], ["Tb", 0.8085, 0.4363, 0.7397], ["O", 0.3308, 0.6676, 0.9559], ["Tb", 0.4525, 0.3863, 0.6755], ["N", 0.9413, 0.476, 0.6471], ["N", 0.8103, 0.9818, 0.8854], ["N", 0.1831, 0.433, 0.7595], ["N", 0.542, 0.758, 0.8963], ["Tb", 0.1041, 0.4313, 0.6655], ["Tb", 0.3803, 0.2671, 0.8592], ["O", 0.3204, 0.4282, 0.7122], ["O", 0.7097, 0.0493, 0.7752], ["O", 0.6608, 0.8875, 0.9585], ["N", 0.8582, 0.6701, 0.65], ["O", 0.6839, 0.7692, 0.8502], ["O", 0.0216, 0.8215, 0.6921], ["P", 0.2064, 0.2424, 0.9405], ["O", 0.0716, 0.2745, 0.7126], ["O", 0.8861, 0.9644, 0.7262], ["O", 0.4383, 0.0917, 0.8559], ["P", 0.0125, 0.9795, 0.7928], ["O", 0.7841, 0.3554, 0.8376], ["N", 0.0438, 0.5528, 0.8209], ["Tb", 0.7405, 0.5613, 0.8682], ["Tb", 0.8375, 0.5761, 0.9377], ["O", 0.5646, 0.6108, 0.6842], ["O", 0.927, 0.9934, 0.8188], ["O", 0.9495, 0.7258, 0.8486], ["O", 0.9606, 0.287, 0.8374], ["N", 0.2247, 0.5556, 0.8831], ["Tb", 0.2853, 0.0301, 0.7718], ["N", 0.2746, 0.8435, 0.7539], ["Tb", 0.4109, 0.6252, 0.8542], ["O", 0.3264, 0.9124, 0.6888], ["Tb", 0.1524, 0.7413, 0.7163], ["P", 0.0098, 0.8161, 0.659], ["O", 0.4224, 0.9984, 0.8021], ["N", 0.2797, 0.3337, 0.9132], ["O", 0.3344, 0.7938, 0.8381], ["N", 0.5221, 0.1683, 0.6953], ["O", 0.4594, 0.7937, 0.7958], ["P", 0.1861, 0.4186, 0.7256], ["N", 0.4729, 0.2976, 0.8098], ["O", 0.3225, 0.8886, 0.8942], ["O", 0.6879, 0.5608, 0.8203], ["O", 0.9484, 0.2904, 0.901], ["Tb", 0.1299, 0.6817, 0.8662], ["N", 0.7758, 0.7408, 0.9008], ["P", 0.9262, 0.3884, 0.8194], ["O", 0.1497, 0.5254, 0.7099], ["Tb", 0.9102, 0.6553, 0.8013], ["O", 0.0746, 0.0978, 0.9374], ["O", 0.6772, 0.4092, 0.6491], ["O", 0.2857, 0.6315, 0.6476], ["O", 0.3727, 0.1356, 0.9027], ["Tb", 0.6959, 0.8755, 0.8042], ["O", 0.1556, 0.1337, 0.8613], ["O", 0.0035, 0.6175, 0.7564], ["Tb", 0.0956, 0.4842, 0.9252], ["Tb", 0.4964, 0.5395, 0.917], ["Tb", 0.1218, 0.3178, 0.8716], ["O", 0.5556, 0.4956, 0.9597], ["O", 0.5292, 0.1634, 0.7518], ["Tb", 0.1955, 0.6355, 0.7795], ["Tb", 0.2803, 0.341, 0.7922], ["O", 0.4161, 0.7192, 0.7228], ["O", 0.0953, 0.9083, 0.8046], ["N", 0.8821, 0.8428, 0.776], ["N", 0.9801, 0.9382, 0.6494], ["N", 0.3315, 0.1283, 0.6562], ["O", 0.9747, 0.587, 0.9026], ["O", 0.6431, 0.8324, 0.6474], ["O", 0.5566, 0.3779, 0.7236], ["O", 0.3125, 0.2146, 0.9604], ["Tb", 0.9753, 0.9327, 0.8611], ["O", 0.6975, 0.4443, 0.7788], ["P", 0.5793, 0.453, 0.7974], ["Tb", 0.7309, 0.1467, 0.6823], ["O", 0.6604, 0.8122, 0.7549], ["P", 0.4132, 0.0537, 0.6711], ["P", 0.4595, 0.9022, 0.8198], ["O", 0.2832, 0.4086, 0.8356], ["Tb", 0.6386, 0.2023, 0.8007], ["N", 0.5004, 0.5196, 0.7809], ["P", 0.4803, 0.2152, 0.7248], ["Tb", 0.4694, 0.8587, 0.931], ["Tb", 0.4574, 0.788, 0.6756], ["P", 0.6963, 0.8151, 0.8834], ["O", 0.6488, 0.9448, 0.7015], ["N", 0.5149, 0.0199, 0.6515], ["N", 0.9228, 0.1825, 0.655], ["Tb", 0.852, 0.9285, 0.9346], ["O", 0.1326, 0.8089, 0.6454], ["O", 0.568, 0.0834, 0.9008], ["N", 0.8767, 0.3337, 0.787], ["O", 0.5083, 0.4941, 0.8708], ["O", 0.1551, 0.3281, 0.9604], ["Tb", 0.7677, 0.1585, 0.8723], ["P", 0.8327, 0.513, 0.6607], ["Tb", 0.9185, 0.1952, 0.7565], ["O", 0.8361, 0.5106, 0.6936], ["O", 0.005, 0.5504, 0.961], ["Tb", 0.5232, 0.9217, 0.7449], ["O", 0.7204, 0.3573, 0.9623], ["N", 0.8973, 0.8053, 0.9672], ["Tb", 0.5185, 0.5944, 0.7343], ["N", 0.6108, 0.9924, 0.8332], ["O", 0.6504, 0.4314, 0.9093], ["N", 0.1067, 0.1177, 0.7761], ["O", 0.8156, 0.2561, 0.7238], ["O", 0.4827, 0.0364, 0.9595], ["P", 0.4214, 0.0438, 0.8873], ["Tb", 0.7642, 0.8149, 0.6819], ["Tb", 0.0969, 0.1412, 0.6754], ["O", 0.7671, 0.7026, 0.7281], ["O", 0.3227, 0.1562, 0.7286], ["N", 0.2448, 0.3373, 0.6507], ["P", 0.8079, 0.8361, 0.7457]]}, "definitions": "The barrier for holes is the channel's valence edge less the insulator's, and that for electrons is the insulator's conduction edge less the channel's. By our own rule, the glass's valence edge passes over one filled level for every 20 anions, which in oxides usually puts it 0.2 to 0.7 eV under the highest, and with nitrogen can put it further. Its conduction edge passes over up to as many empty levels that are spread over fewer than ten atoms.", "run_times": ["r²SCAN and HSE06 on the channel's crystal in our DFT code (4 atoms): 11 s on 16 vCPUs (Intel Xeon).", "melt, quench and vibrations of the glass with PET-MAD, 6 runs (103 atoms): 899 to 2,210 s each on 4 vCPUs (AMD EPYC, Intel Xeon).", "r²SCAN relaxation of the glass in our DFT code, 6 runs (103 atoms): 156 to 499 s each on 16 vCPUs (AMD EPYC, Intel Xeon).", "levels of the glass in our DFT code, once with HSE06 and twice with dielectric-dependent PBE0, 6 runs (103 atoms): 194 to 266 s each on 16 vCPUs (AMD EPYC).", "melt and quench of the insulator on the channel with PET-MAD, 10 runs (286 atoms): 1,397 to 1,764 s each on 16 vCPUs (AMD EPYC).", "r²SCAN relaxation of the stack in our DFT code, 10 runs (376 atoms): 423 to 1,496 s each on 16 vCPUs (AMD EPYC, Intel Xeon)."]}